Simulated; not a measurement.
{"formula": "La2Ni2Sn", "space_group": "C2/c", "property": "Mössbauer parameters", "of": {"nucleus": "119Sn"}, "method": {"name": "r²SCAN", "program": "dft", "known_error": "In our tests its isomer shifts missed 27 measured ones by 0.12 mm/s on average, and its splittings were typically a quarter off, and too large for tin(II)."}, "notes": ["The parameters are for atoms at rest. Velocities are for the γ ray of 23.87 keV. The splitting has the sign of eQVzz, for the excited level's tabulated quadrupole moment Q of −132 mb (Stone, IAEA, INDC(NDS)-0833, 2021).", "The isomer shift is against CaSnO₃ or SnO₂, from the density at the nucleus by a straight line that is fitted to the measured shifts of 27 sites. How well it ranks similar crystals hasn't been tested.", "Spin–orbit coupling is left out, which can move the gradients at and beside Sn. In our tests it moved some heavy elements' by next to nothing, and Bi's in Bi₂Se₃ by over half."], "caution": "The crystal's structure or ground state is in some doubt; see the notes after the results.", "values": {"sites": {"Sn": {"isomer_shift_mm_per_s": 1.69, "quadrupole_splitting_mm_per_s": -0.45, "Vzz_1e21_V_per_m2": 5.34, "asymmetry": 0.34, "Vzz_axis": "towards a neighbouring Ni"}}}, "structure": {"cell": {"a": 9.983, "b": 5.653, "c": 8.193, "beta": 105.83}, "sites": [["La", "8f", 0.148, 0.159, 0.1514], ["Ni", "8f", 0.1435, 0.3576, 0.4994], ["Sn", "4e", 0, 0.6561, 0.25]], "relaxed_in": "r²SCAN", "starting_structure": "a guess, made by putting other elements into a known structure and scaling its cell"}, "ground_state": {"method": "r²SCAN", "program": "dft", "energy_above_hull_meV_per_atom": 52, "magnetic_order": "none"}, "notes_on_the_results": {"notes": ["By Löwdin's projections, Sn's valence shell holds 1.35 s and 3.13 p electrons, of which the p orbital along the axis of Vzz holds 1.03 electrons, and the two across it 1.05 each on average. These counts move charge from anions to cations, so they compare only between sites with like neighbours, and to about 0.03 electron. In our tests an imbalance of under 0.2 electron followed the gradient poorly. In a few test crystals an s electron was worth about +3.6 mm/s of shift, and a p electron −0.4.", "The remaining notes are on the crystal's structure and ground state.", "Another structure of this formula, one built by analogy with a form of Pr₂Ni₂Sn, in space group Immm, lies 6 meV per atom below the crystal."]}, "run_times": {"this_property": ["r²SCAN single point with electric field gradients, 2 runs (10 atoms): 18 s (847 k-points) and 52 s (1,920 k-points) on 16 vCPUs.", "r²SCAN single point (10 atoms, 405 k-points): 40 s on 16 vCPUs (Intel Xeon).", "Together these used 29 vCPU-minutes."]}}